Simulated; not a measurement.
{"formula": "Cs3Cu2SnBr9", "space_group": "P-3m1", "property": "orbital make-up of the electronic states", "method": {"name": "r²SCAN+rVV10, with Löwdin's projections of the states", "program": "our DFT code", "known_error": "In our tests on 61 crystals, our DFT code and VASP agreed within 0.05 eV on a centre and 1 point on a share nine times in ten, but another choice of orbitals often changes a share by 10 to 60% of itself, and typically moves a centre by 0.1 eV, or by 0.3 for an early metal's d and 0.7 for a metal's p."}, "notes": ["Our DFT code projects the states on free atoms' orbitals, made orthogonal by Löwdin's method, and our own script averages over energy, so counts and shares are approximate.", "A shell's centre is the mean energy of the middle 80% of its filled states, over all its element's atoms, and its marks are the means around their 10% and 90% points. Its count includes its share of the bonds, so a formally empty shell has one too.", "Energies are from the Fermi level, and states are counted down to −12 eV, or −17 for Cs 5p, Sn 5s, Sn 5p and Br 4p. A shell may have gaps between its marks, so its centre is a mean and needn't be a level. Weight in a distant band can pull a mark far out, and the centre too.", "Densities of states are of both spins, and are converged to about 5%, except beside narrow peaks and in dips. Those at the Fermi level are averaged over about 0.1 eV, so beside a steep edge they take in its tail.", "The empty d shell of Cs isn't projected on, though those of Ca, Sr and Ba are. So the other atoms' figures take in part of that weight, and can read up to about a fifth higher than they would beside one of those three.", "The rest of the states lies in shells that aren't named, such as most elements' outer s, or in no orbital, as between the atoms. Most metals' empty p shells aren't projected on, so their neighbours' counts and shares take in part of that weight.", "These states are calculated without spin–orbit coupling, which would split Br 4p, Cs 5p and Sn 5p.", "The remaining notes are on the crystal's structure and ground state.", "r²SCAN binds monovalent Cu in halides too weakly against divalent Cu and the metal, by 0.3 to 0.5 eV for each Cu atom in our tests against measurement. So it makes the real CuCl, CuBr and CuI unstable, and halides with less Cu too stable.", "Without a U, r²SCAN+rVV10 can turn an insulating oxide or halide with moments into a metal.", "r²SCAN+rVV10 can give a metal moments that are too large, or that the real one lacks, and can choose the wrong order."], "caution": "The crystal's structure or ground state is in some doubt; see the notes after the results.", "structure": {"cell": {"a": 7.514, "c": 9.227}, "sites": [["Cs", "1a", 0, 0, 0], ["Cs", "2d", "1/3", "2/3", 0.3246], ["Cu", "2d", "1/3", "2/3", 0.8571], ["Sn", "1b", 0, 0, 0.5], ["Br", "3e", 0.5, 0, 0], ["Br", "6i", 0.1716, 0.8284, 0.6707]], "relaxed_in": "r²SCAN+rVV10", "starting_structure": "a calculated one from the Alexandria database"}, "values": {"filled_shells": {"Cs 5p": {"electrons_per_atom": 6.0, "centre_eV": -7.68, "lower_mark_eV": -7.8, "upper_mark_eV": -7.4}, "Cu 3d": {"electrons_per_atom": 9.7, "centre_eV": -1.71, "lower_mark_eV": -3.3, "upper_mark_eV": -0.8}, "Sn 5s": {"electrons_per_atom": 1.5, "centre_eV": -6.77, "lower_mark_eV": -11.6, "upper_mark_eV": -1.0}, "Sn 5p": {"electrons_per_atom": 1.8, "centre_eV": null, "lower_mark_eV": null, "upper_mark_eV": -2.3}, "Br 4p": {"electrons_per_atom": 5.5, "centre_eV": -2.71, "lower_mark_eV": -4.7, "upper_mark_eV": -1.3}}, "states_at_the_fermi_level_per_eV_per_atom": 0.27, "mean_states_per_eV_per_atom_in_ranges_from_the_fermi_level": {"−1.5 to 0 eV": 0.81, "−0.3 to 0 eV": 0.3, "0 to 0.3 eV": 0.17, "0 to 1.5 eV": 0.089}, "shares_at_the_fermi_level_percent": {"Cu 3d": 44, "Br 4p": 43, "Sn 5s": 6, "Sn 5p": 2, "the rest": 5}, "states_at_the_fermi_level_per_eV_per_atom_of_its_element": {"Cu 3d": 0.89, "Sn 5s": 0.22, "Sn 5p": 0.072, "Br 4p": 0.19}}, "ground_state": {"method": "r²SCAN+rVV10", "program": "our DFT code", "energy_above_hull_meV_per_atom": 30, "magnetic_order": "ferromagnetic", "kind_of_order_is_decided_in_this_method": false}, "notes_on_the_results": {"notes": ["Part of Sn 5p lies far down, among the s bands, which pull its lower mark down to −15.2 eV, and can pull its centre too, which comes out at −6.47 eV, so neither is given as a value.", "Within 1.5 eV of the Fermi level the density of states, per eV and atom and averaged over about 0.1 eV, is highest (2.92) at −1.30 eV. It stays above half of that from −1.48 to −1.12 eV. Within 1.5 eV of the Fermi level it is lowest (0.000) at the upper end of that range.", "The remaining notes are on the crystal's structure and ground state.", "The magnetic order is undecided, since the lowest states are too close to rank with confidence.", "The ground state's Fermi level lies about 1.2 eV below a gap of about 0.9 eV, with 2 holes between them for every 15 atoms."]}, "run_times": {"this_property": ["Our DFT code, r²SCAN+rVV10 single point with density of states (15 atoms, 144 k-points, 700-point k-mesh for the density of states, spin-polarised): 63 s on 16 vCPUs (AMD EPYC)."]}}